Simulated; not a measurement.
{"formula": "TeO2", "space_group": "Pbca", "property": "point defect", "of": {"defect": "Mn on Te's site"}, "method": {"name": "r²SCAN+rVV10 supercell at one k-point, searched from several starting structures in PBEsol, corrected for its size, and set against HSE06's band edges", "program": "VASP 6.6.1, with our DFT code for the band edges and the permittivity, and pydefect 0.10.1 for the correction", "known_error": "Twenty-nine levels of Ti to Cu, nearly all in tetrahedral semiconductors, were 0.2 eV from measured ones on average, but both in gaps of over 3.5 eV were 0.8 too high; formation energies were 0.5 eV off for Schottky and Frenkel pairs, nearly all in halides, and a like calculation of neutral oxygen vacancies was 0.8 eV off."}, "notes": ["Charges from +3 to −3 were calculated, in a supercell of 96 atoms whose images lie 11.2 Å apart. There, at one mean-value k-point, away from Γ, VASP relaxed 39 defect structures with PBEsol, and then, with r²SCAN+rVV10, the best at each charge that the defect held. A relaxation stops, often at its first step in the second functional, once it is predicted to gain under 4 meV more in the first or 8 meV in the second, and that gain is counted. One that runs out of steps may have up to 50 meV left. The size correction (after Kumagai and Oba) uses a static permittivity of 8 to 23 by axis.", "Only the nearest neighbours are listed, so longer bonds may be left out.", "The remaining notes are on the crystal's structure and ground state.", "A real form can lie above another if it is made at high pressure or temperature. DFT can also misrank two forms, as r²SCAN puts rutile above anatase, and hcp Co above bcc.", "The gap in r²SCAN+rVV10 is typically 20 to 30% too narrow, by our tests."], "caution": "Some of these results are doubtful; see the notes after them.", "structure": {"cell": {"a": 5.359, "b": 5.61, "c": 12.159}, "sites": [["Te", "8c", 0.0205, 0.123, 0.1177], ["O", "8c", 0.139, 0.1697, 0.9715], ["O", "8c", 0.2137, 0.0808, 0.6666]], "relaxed_in": "r²SCAN+rVV10", "starting_structure": "a measured one from the Crystallography Open Database"}, "values": {"stable_charges": null, "transition_levels": null, "formation_energy_with_fermi_level_at_valence_band_top_eV": null, "formation_energy_with_fermi_level_in_mid_gap_eV": null}, "ground_state": {"method": "r²SCAN+rVV10", "program": "our DFT code", "energy_above_hull_meV_per_atom": 7, "magnetic_order": "none"}, "notes_on_the_results": {"notes": ["The band edges are HSE06's, by our DFT code, 3.3 eV apart. Aligned by the mean electrostatic potential, HSE06's valence-band top lies 0.47 eV below r²SCAN+rVV10's, and its conduction-band bottom 0.28 eV above r²SCAN+rVV10's, whose gap is 2.55 eV with the supercell's settings. These values leave out spin–orbit coupling, which narrows the ground state's gap by 0.07 eV. Unless it is said below, a deep level stays put while those edges move, so its depth changes by that edge's shift.", "The defect's levels aren't settled, since at a charge of −3 a run didn't finish or didn't settle.", "The study goes on without counting those runs of the defect, so none of the numbers below is settled. That leaves no calculated state at a charge of −3, though one there may be stable. It may lie far lower, so any formation energy below may be far too high, and any charge beyond those that were calculated is a guess. As the Fermi level rises through the gap, the defect's charge goes from +1 to 0, then −1, then −2. (+1/0) lies 0.15 eV above the valence-band top and 3.15 eV below the conduction-band bottom. (0/−1) lies 1.53 eV above the valence-band top and 1.76 eV below the conduction-band bottom. (−1/−2) lies 2.36 eV above the valence-band top and 0.94 eV below the conduction-band bottom.", "At a charge of +1, with two unpaired electrons and 84% of the atoms' spin on one Mn, it has 5 O at 1.69 to 1.98 Å, where Te had 4 O at 1.91 to 2.15 Å, and lies 0.6 Å off the site. At a charge of 0, with three unpaired electrons and 95% of the atoms' spin on one Mn, it has 5 O at 1.77 to 2.11 Å, where Te had 4 O at 1.91 to 2.15 Å, and lies 0.5 Å off the site. At a charge of −1, with four unpaired electrons and 95% of the atoms' spin on one Mn, it has 5 O at 1.91 to 2.18 Å, where Te had 4 O at 1.91 to 2.15 Å, and lies 0.4 Å off the site. At a charge of −2, with five unpaired electrons and 96% of the atoms' spin on one Mn, it has 4 O at 2.03 to 2.12 Å, where Te had 4 O at 1.91 to 2.15 Å.", "Formation energy, not settled: 1.41 eV with the Fermi level in mid-gap (1.38 eV at the valence-band top and −1.17 eV at the conduction-band bottom), under the conditions of growth that favour the defect most, with chemical potentials, counted from the elements at 0 K, of −2.94 eV for Mn and 0.00 eV for Te, in equilibrium with solid Mn(TeO₃)₂ (structure by analogy). Where the energy is below zero, the defect would form until it had moved the Fermi level.", "At a charge of 0 the defect can capture an electron from the conduction-band bottom, which frees 1.76 eV. Its luminescence isn't settled, since its levels aren't, so these numbers are only for information. The atoms then move, by 3.3 amu^½ Å in mass-weighted distance, and give 1.18 eV to phonons, so the emission peaks at 0.57 eV. Of that relaxation, 0.27 eV is the correction for the cell's size, mostly for the ions' polarisation beyond it. The motion and its forces are only those within the cell. By the forces that set off that motion, the phonons' mean energy is 70 meV, and so the Huang–Rhys factor is 17. That makes the band 0.68 eV wide at half its height in the cold, and 0.72 eV at 300 K. The two states' parabolas cross 0.07 eV up, which is the classical barrier to capture without light. Any error in HSE06's gap passes into these energies.", "At a charge of −3 at least one starting structure didn't settle, or rearranged the whole cell, and is left out. Where Mn has a partly filled d or f shell, its levels are less sure, since r²SCAN misplaces such a shell. (+1/0) lies inside r²SCAN+rVV10's own valence band, and is in the gap only if it really stays put while that edge moves to HSE06's.", "The remaining notes are on the crystal's structure and ground state.", "The crystal lies 7 meV per atom above another structure of this formula, a measured one (COD 1530871) in space group P4_32_12, whose strongest bonds, judged by their lengths, form a three-dimensional network."]}, "run_times": {"this_property": ["Our DFT code, r²SCAN single point, 2 runs (24 atoms): 9 s (24 k-points) and 24 s (100 k-points) on 4 vCPUs (AMD EPYC).", "Our DFT code, r²SCAN single point with band energies (24 atoms, 24 k-points, bands at 70 k-points): 13 s on 16 vCPUs (AMD EPYC).", "Our DFT code, r²SCAN single point with band energies, 2 runs (24 atoms): 12 s (24 k-points, bands at 12 k-points) and 24 s (64 k-points, bands at 4 k-points) on 4 vCPUs (AMD EPYC).", "Our DFT code, HSE06 single point with band energies (24 atoms, 24 k-points, bands at 1 k-point): 91 s on 16 vCPUs (AMD EPYC).", "Our DFT code, r²SCAN DFPT Γ-point phonons, permittivity and Born charges with their ground state (24 atoms, 48 k-points, further k-points of its own for the field's response): 84 s on 16 vCPUs (AMD EPYC).", "pydefect, finite-size charge corrections, 40 runs: 2 to 4 s each on 4 vCPUs, summing to 1.8 min.", "Its runs, timed or not, include those on the perfect crystal, and any on an element, but not those behind its hull of competing phases."]}}